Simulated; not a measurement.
{"material": "amorphous Sb₃₆Se₆₄", "nominal_atomic_percent": {"Sb": 36.0, "Se": 64.0}, "how_its_cells_were_made": "A learned potential (a NEP) cooled 6 melts of about 100 atoms (starting temperature 1200 K) at 0.7 to 2.1 K/ps, under 0.3 GPa, and another, PET-MAD, annealed them. VASP, in r²SCAN+rVV10 without spin, then relaxed each glass's atoms and volume at 0 K. The melts were cooled under a load, which was chosen to bring six trial glasses near their measured densities. So fast a quench leaves more disorder than a real glass has, and the composition may really crystallise or unmix.", "cell": "Number 5 of 6. One cell's values scatter about the glass's.", "atoms_in_the_cell": {"Sb": 36, "Se": 64}, "structure": {"method": "A learned potential's quench, last relaxed in r²SCAN+rVV10 by our DFT code.", "cubic_cell_side_angstrom": 14.547, "positions_angstrom": {"Sb": [[1.42, 14.37, 1.98], [2.09, 7.2, 1.49], [10.81, 4.47, 4.8], [10.36, 13.02, 11.88], [0.35, 7.62, 8.6], [3.3, 5.01, 6.44], [2.56, 9.58, 6.12], [1.74, 3.77, 0.32], [6.78, 0.71, 13.02], [14.29, 12.68, 9.47], [12.64, 3.1, 11.1], [5.51, 11.49, 3.71], [7.02, 4.8, 13.71], [0.6, 11.73, 4.47], [12.05, 8.26, 5.52], [11.03, 5.83, 8.75], [5.42, 9.88, 14.48], [5.25, 11.91, 7.63], [9.44, 2.04, 2.04], [7.38, 0.19, 9.49], [10.93, 5.87, 12.88], [4.3, 2.98, 10.24], [13.04, 1.63, 3.03], [1.11, 7.54, 12.32], [10.89, 13.72, 7.84], [4.03, 2.77, 3.13], [9.67, 10.28, 13.82], [8.62, 12.6, 1.71], [14.43, 11.93, 13.27], [1.57, 1.3, 7.37], [8.09, 7.36, 6.46], [1.52, 0.83, 11.99], [7.97, 14.23, 5.66], [13.02, 10.18, 1.7], [7.34, 7.01, 2.19], [8.6, 8.36, 10.57]], "Se": [[8.4, 11.44, 11.09], [14.52, 9.27, 10.68], [4.03, 2.5, 5.75], [6.47, 5.46, 4.31], [8.59, 3.16, 4.24], [9.04, 5.03, 7.16], [9.06, 5.76, 11.02], [9.31, 14.53, 13.69], [0.11, 5.8, 0.53], [10.89, 0.18, 3.22], [2.08, 13.37, 13.67], [6.27, 12.25, 0.5], [4.26, 6.38, 4.42], [5.38, 6.08, 0.73], [2.94, 7.74, 7.95], [7.67, 8.59, 13.91], [12.66, 12.55, 0.47], [1.58, 9.13, 14.33], [12.87, 6.09, 6.7], [5.47, 9.9, 5.91], [7.34, 2.35, 11.08], [10.16, 6.91, 4.0], [12.57, 11.35, 3.98], [13.8, 0.43, 8.45], [10.8, 3.26, 12.97], [3.16, 8.6, 11.07], [10.74, 9.02, 1.28], [0.8, 14.28, 4.63], [4.5, 0.4, 9.0], [0.94, 8.09, 3.66], [6.22, 7.02, 8.36], [11.86, 3.83, 2.32], [2.65, 11.73, 7.57], [8.95, 5.27, 0.86], [7.44, 0.21, 2.44], [11.36, 3.25, 8.84], [0.07, 3.15, 6.23], [5.99, 11.79, 11.11], [3.98, 5.08, 12.12], [5.6, 10.03, 9.62], [7.7, 1.67, 7.44], [10.27, 0.4, 10.13], [13.21, 7.43, 3.31], [3.94, 0.35, 2.18], [3.78, 1.98, 12.63], [5.0, 9.05, 2.36], [12.69, 1.96, 5.61], [4.89, 7.21, 11.8], [13.05, 5.67, 11.2], [8.07, 11.19, 3.87], [5.59, 4.83, 7.75], [13.42, 13.76, 11.73], [8.62, 12.44, 7.54], [0.03, 2.18, 13.91], [11.97, 11.62, 8.84], [6.53, 2.52, 0.3], [14.41, 9.54, 6.95], [3.33, 13.6, 10.51], [10.85, 9.02, 11.81], [9.67, 8.72, 8.17], [5.43, 13.77, 5.49], [1.48, 3.26, 2.91], [1.84, 3.19, 9.26], [1.74, 11.74, 2.14]]}}, "density": {"method": "The volume that VASP's r²SCAN+rVV10 gave after the learned potential's quench.", "known_error": "It was about 4% under the measured density in 32 chalcogenide glasses and films.", "g_per_cm3": 5.09}, "thermal_conductivity": {"method": "Calculated by the harmonic theory of Allen and Feldman, in r²SCAN+rVV10 without spin, by our plane-wave PAW DFT code. That relaxed the cell's atoms again at its volume, to 0.003 eV/Å, and found its force constants by perturbation theory, at 300 eV and Γ. They were interpolated to 4×4×4 wavevectors. The long-ranged forces of the Born charges are left out in this cell, where the filled and empty levels at that k-point, which may be a defect's, lie within 0.5 eV, and the levels there are smeared by 0.05 eV. A mode's diffusivity sums its couplings to the others by the heat flux, and we gave that sum's delta function a Gaussian's standard deviation of 0.32 meV, which is four spacings of the lower half of the modes. The modes have Bose–Einstein statistics, and the structure is frozen at every temperature. Anharmonicity, the long free paths of sound waves, any electrons' heat and a film's interfaces are left out.", "known_error": "It usually reads low, and it failed its check on changes. For about 35 chalcogenide glasses and films at room temperature, it gave a median of about 0.75 of the measured value, and 0.6 to 1.15 for eight in ten. Most bulk selenides read about 0.7, as did Ge₂Sb₂Te₅, the best-measured film, while one laboratory's films and two Te-rich glasses mostly read high. It followed the changes among bulk Ge–Ga–Se glasses, but among like tellurides it did worse than assuming none. Other temperatures are unchecked, and many such glasses soften or crystallise below 600 K.", "cautions": ["Some of these results are doubtful; see the notes after them."], "at_300_k_w_per_m_k": 0.169, "along_x_y_and_z_at_300_k_w_per_m_k": [0.163, 0.157, 0.188], "by_temperature_w_per_m_k": {"100 K": 0.155, "150 K": 0.163, "200 K": 0.167, "250 K": 0.168, "300 K": 0.169, "400 K": 0.17, "500 K": 0.171, "600 K": 0.171}, "notes_on_the_results": {"cautions": ["In this cell, some interpolated modes away from Γ are imaginary, and are left out."]}}, "notes_on_the_results": {"remarks": ["1 of the 6 melts showed Bragg peaks at first, and ended amorphous only when cooled again, faster."]}, "run_times": ["r²SCAN+rVV10 relaxation, perturbation theory and Allen–Feldman sums in our DFT code (100 atoms): 1,011 s on 16 vCPUs (AMD EPYC)."]}